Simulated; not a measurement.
{"formula": "Y3Ni4", "space_group": "Cmcm", "property": "Bader charges", "method": {"name": "r²SCAN, with Bader's analysis of the density", "program": "our DFT code", "known_error": "In our tests on over 100 crystals, our DFT code's and VASP's mean charges of an element differed by 0.01 e in the median, and by about 0.3 e at most, in perchlorates, where our DFT code's match a calculation with all the electrons."}, "notes": ["Sites are numbered by element in the order of the structure's list, and are given only where an element's atoms differ by 0.05 e or more.", "A Bader charge is not an oxidation state: in a salt it's usually smaller, and in an alloy it also counts how the atoms share the space.", "Our own script averages the atoms' charges, and gives any maximum of the density on a bond between two like atoms of a non-metal or metalloid to those atoms.", "Electrons between the atoms, as in an electride, count as an atom's unless the density has a maximum there."], "caution": "The crystal's structure or ground state is in some doubt; see the notes after the results.", "structure": {"cell": {"a": 4.042, "b": 9.716, "c": 12.934}, "sites": [["Y", "4c", 0, 0.0022, 0.25], ["Y", "8f", 0, 0.2848, 0.1023], ["Ni", "4a", 0, 0, 0], ["Ni", "4c", 0, 0.7048, 0.25], ["Ni", "8f", 0, 0.429, 0.5847]], "relaxed_in": "r²SCAN", "starting_structure": "a calculated one from the Alexandria database"}, "values": {"mean_charges_e": {"Y": 1.49, "Ni": -1.12}, "charges_of_unlike_sites_e": {"Ni1": -0.81, "Ni2": -1.59, "Ni3": -1.04}, "mean_basin_volumes_Å3": {"Y": 16.3, "Ni": 19.5}}, "ground_state": {"method": "r²SCAN", "program": "our DFT code", "energy_above_hull_meV_per_atom": 24, "magnetic_order": "none"}, "notes_on_the_results": {"notes": ["The remaining notes are on the crystal's structure and ground state.", "Another structure of this formula, one built by analogy with a form of Y₃Co₄, in space group Immm, lies 15 meV per atom below the crystal."]}, "run_times": {"this_property": ["Our DFT code, r²SCAN single point with Bader charges (14 atoms, 384 k-points, spin-polarised): 2.5 min on 16 vCPUs (AMD EPYC)."]}}